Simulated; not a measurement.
{"formula": "RbCaCrO4", "space_group": "P2_1/m", "property": "magnetic ground state among collinear orders", "method": {"name": "r²SCAN+U (U = 1 eV on Cr)", "program": "dft", "known_error": "On oxides and halides with a U in our tests, it told rightly whether a magnet has a net moment or is an antiferromagnet in 158 of 184, missed measured ordered moments by 0.3 μB on average, and gave an order to 10 of 11 that really have none. Its competing phases and elements may have used any of our builds. Put on one zero, their energies agreed within 0.13 meV per atom in nine of ten, but about one magnetic run in fifty ended in another state."}, "notes": ["The moments are spins alone, and a site's is that within a sphere whose radius is about 0.4 of its atom's shortest bond."], "caution": "Some of these results are doubtful; see the notes after them.", "values": {"magnetic_order": "ferromagnetic", "kind_of_order_is_decided_in_this_method": false, "net_moment_μB_per_formula_unit": 1.0, "magnetisation_T": 0.098, "site_moments_μB": {"Cr": 0.76}, "list_of_orders": [{"order": "parallel spins", "energy_meV_per_magnetic_atom": 0}, {"order": "spins opposed in none of the Cr–Cr pairs at 4.37 Å, all at 5.14 Å, all at 5.74 Å and half at 5.76 Å", "energy_meV_per_magnetic_atom": 0.0}, {"order": "spins opposed in none of the Cr–Cr pairs at 4.37 Å, none at 5.14 Å, all at 5.74 Å and none at 5.76 Å", "energy_meV_per_magnetic_atom": 0.0}, {"order": "spins opposed in none of the Cr–Cr pairs at 4.37 Å, all at 5.14 Å, none at 5.74 Å and half at 5.76 Å", "energy_meV_per_magnetic_atom": 0.1}, {"order": "spins opposed in all of the Cr–Cr pairs at 4.37 Å, all at 5.14 Å, none at 5.74 Å and none at 5.76 Å", "energy_meV_per_magnetic_atom": 0.9}]}, "structure": {"cell": {"a": 5.756, "b": 5.77, "c": 7.525, "beta": 107.29}, "sites": [["Rb", "2e", 0.2036, 0.25, 0.4318], ["Ca", "2e", 0.2868, 0.25, 0.9556], ["Cr", "2e", 0.7407, 0.25, 0.8333], ["O", "2e", 0.9278, 0.25, 0.6971], ["O", "2e", 0.9329, 0.25, 0.0521], ["O", "4f", 0.4539, 0.5208, 0.1915]], "relaxed_in": "r²SCAN+U (U = 1 eV on Cr)", "starting_structure": "a calculated one from the Alexandria database"}, "ground_state": {"method": "r²SCAN+U", "program": "dft", "energy_above_hull_meV_per_atom": 82}, "notes_on_the_results": {"notes": ["By their coarse meshes of k-points, the list's energies can be several meV off.", "The lowest orders that were compared lie within 1 meV per magnetic atom of each other, so in this method the crystal would order only below about 10 K, if at all, unless other pairs of spins couple more strongly.", "The magnetic order is undecided, since the lowest states are too close to rank with confidence. One of them has opposed spins and no net moment, and the values are for another.", "This is the lowest state found from 16 collinear starts. The list's distances and energies, per Cr, are from rougher runs with fewer k-points, on the structure relaxed from parallel spins. With the full k-points, and relaxed only where that promised a gain, the best other state lies within 0.1 meV per Cr of it. The gap depends on the order: in r²SCAN+U and on the same k-points, another state, with opposed spins and no net moment, has a gap that is 0.19 eV wider. The list leaves out further states, from +0.3 up.", "The electrons with a U may settle in several states, and this is the lowest that a search found in this cell. A run that starts from free atoms' orbitals, with high parallel spins, ends instead in another insulating state. That lies 10 meV per atom above the lowest state that a search of the orbitals finds, with both on a starting guess that a learned potential had relaxed and DFT hadn't.", "In our tests on oxides of tetravalent or pentavalent Cr, so narrow a gap in r²SCAN with a U was typically a quarter of HSE06's. So it may be several times too narrow, though the only one that we could set against measurement was too wide."]}}